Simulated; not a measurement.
{"formula": "CaPdVO5", "space_group": "P-1", "property": "band gap", "method": {"name": "HSE06, without phonons or spin–orbit coupling", "program": "dft", "known_error": "In our one test on a magnet of a 4d or 5d metal HSE06's gap was about 2 eV wider than the measured one, and in 44 magnetic insulators of 3d metals it missed by 0.7 eV on average."}, "notes": ["Whether the gap is direct is judged in the zone of the magnetic cell, which is twice as large as the crystal's primitive cell and folds its bands.", "The remaining notes are on the crystal's structure and ground state.", "r²SCAN can choose the wrong magnetic order, or give one to a crystal that really has none."], "caution": "Some of these results are doubtful; see the notes after them.", "values": {"band_gap_eV": 1.08, "gap_type": "direct", "least_direct_gap_eV": 1.08, "sizes_of_the_largest_moments_within_atomic_spheres_μB": {"Pd": 0.64, "O": 0.26}}, "structure": {"cell": {"a": 5.681, "b": 6.022, "c": 6.915, "alpha": 107.04, "beta": 97.72, "gamma": 111.11}, "sites": [["Ca", "2i", 0.3541, 0.6986, 0.2341], ["Pd", "1a", 0, 0, 0], ["Pd", "1b", 0, 0, 0.5], ["V", "2i", 0.3284, 0.6583, 0.7459], ["O", "2i", 0.0694, 0.6502, 0.852], ["O", "2i", 0.085, 0.9125, 0.2418], ["O", "2i", 0.2862, 0.3588, 0.5925], ["O", "2i", 0.3704, 0.8475, 0.606], ["O", "2i", 0.3992, 0.2428, 0.0451]], "relaxed_in": "r²SCAN", "starting_structure": "a calculated one from the Alexandria database"}, "ground_state": {"method": "r²SCAN", "program": "dft", "energy_above_hull_meV_per_atom": 82, "band_gap_eV": 0.23, "magnetic_order": "antiferromagnetic", "kind_of_order_is_decided_in_this_method": false}, "notes_on_the_results": {"notes": ["HSE06 can hold up moments and open a false gap in a compound of a 4d or 5d metal that is really a metal, as many ruthenates and molybdates are.", "The remaining notes are on the crystal's structure and ground state.", "The crystal's relaxation began in space group C2/c with 16 atoms in the primitive cell, and didn't keep that symmetry.", "Against the structure on which the magnetic orders were first compared, the lowest one's relaxation strains the crystal by up to 6.0% and shifts atoms by up to 0.31 Å."]}, "run_times": {"this_property": ["HSE06 single point with band energies, 2 runs (32 atoms, 18 k-points, spin-polarised): 87 s (bands at 8 k-points) and 1.9 min (bands at 14 k-points) on 16 vCPUs (AMD EPYC)."]}}